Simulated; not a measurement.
{"formula": "SrSn3Br8", "space_group": "R-3m", "property": "effective masses", "method": {"name": "r²SCAN+rVV10 without spin–orbit coupling or phonons, as the bare bands' conductivity masses, averaged over each edge's carriers at 300 K", "program": "The DFT code and BoltzTraP2 26.3.1", "known_error": "In our tests against HSE06 with spin–orbit coupling, r²SCAN's mean masses were 8% off for the electrons of 12 semiconductors and 13% off for the holes of nine, which were mostly too light."}, "notes": ["A carrier's mass is the harmonic mean over directions.", "The distance to the next band is the least at one k-point, among the states within 0.1 eV of the edge.", "Spin–orbit coupling on its heavy atoms can change the masses markedly.", "Coordinates of k are in the reciprocal axes of the conventional cell.", "The remaining notes are on the crystal's structure and ground state.", "The gap of a halide in r²SCAN+rVV10 is typically 25 to 35% too narrow, by our tests."], "values": {"electron_mass_mₑ": 0.64, "electron_masses_by_direction_mₑ": {"in the ab plane": 0.44, "along c": 11}, "electron_density_of_states_mass_mₑ": 1.1, "effective_density_of_conduction_states_at_300_K_per_cm3": 2.8e+19, "conduction_bottom_at": "zone-boundary point k = (0, 0, 1.5)", "distance_to_the_next_conduction_band_eV": 0.55, "hole_mass_mₑ": 1.2, "hole_masses_by_direction_mₑ": {"in the ab plane": 1.1, "along c": 1.6}, "hole_density_of_states_mass_mₑ": 3.1, "effective_density_of_valence_states_at_300_K_per_cm3": 1.4e+20, "valence_top_at": "zone-boundary point k = (0, 0.5, 1)", "distance_to_the_next_valence_band_eV": 0.11}, "structure": {"cell": {"a": 8.805, "c": 18.485}, "sites": [["Sr", "3a", 0, 0, 0], ["Sn", "9e", 0.5, 0, 0], ["Br", "6c", 0, 0, 0.2455], ["Br", "18h", 0.1642, 0.8358, 0.58]], "relaxed_in": "r²SCAN+rVV10", "starting_structure": "a calculated one from the Alexandria database"}, "ground_state": {"method": "r²SCAN+rVV10", "program": "dft", "energy_above_hull_meV_per_atom": 52, "magnetic_order": "none"}, "run_times": {"this_property": ["r²SCAN+rVV10 single point with band energies (12 atoms, 3×3×3 k-mesh, bands at 26 k-points): 11 s on 4 vCPUs (Intel Xeon).", "r²SCAN+rVV10 single point with band energies, 4 runs (12 atoms, 3×3×3 k-mesh): from 13 s (bands at 174 k-points) to 24 s (bands at 320 k-points) on 16 vCPUs, summing to 65 s.", "BoltzTraP2, band interpolation and Boltzmann transport (12 atoms, 4 bands, 413 irreducible k-points): 4 s on 4 vCPUs (AMD EPYC).", "Together these used 18 vCPU-minutes."]}}